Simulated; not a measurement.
{"formula": "EuPd2Si2", "space_group": "I4/mmm", "property": "relaxed structure and ground state", "method": {"name": "revPBE+D3", "program": "dft", "in_general": "The crystal is relaxed with density functional theory in a plane-wave PAW code, using revPBE+D3, with spin. That is revPBE, a GGA functional, with the D3(BJ) correction for dispersion forces. DFT starts from a learned potential's guess (PET-MAD or PET-OMat) where that lies near the starting structure, and from the starting structure too where the guess goes far. A few collinear magnetic orders are tried wherever a moment survives, and the relaxation keeps the starting symmetry unless such an order lowers it. All this is at 0 K, for perfectly ordered crystals, without zero-point energy, spin–orbit coupling or a Hubbard U."}, "notes": ["Eu's 4f electrons are in the valence. Functionals often place such levels poorly, and we haven't tested revPBE+D3 on them."], "values": {"volume_Å3_per_atom": 16.94, "density_g_per_cm3": 8.25, "formation_energy_eV_per_atom": -0.886, "band_gap_eV": 0.0, "magnetic_order": "antiferromagnetic", "net_spin_moment_μB_per_formula_unit": 0.0, "largest_atomic_spin_moment_μB": 6.59}, "structure": {"cell": {"a": 4.129, "c": 9.939}, "sites": [["Eu", "2a", 0, 0, 0], ["Pd", "4d", 0, 0.5, 0.25], ["Si", "4e", 0, 0, 0.3826]], "relaxed_in": "revPBE+D3", "starting_structure": "a calculated one from the Materials Project", "before_relaxation": {"space_group": "I4/mmm", "cell": {"a": 4.237, "c": 9.953}, "sites": [["Eu", "2a", 0, 0, 0], ["Pd", "4d", 0, 0.5, 0.25], ["Si", "4e", 0, 0, 0.3785]]}}, "notes_on_the_results": {"notes": ["Relaxed EuPd₂Si₂: space group I4/mmm, 5 atoms in the primitive cell, 16.94 Å³ per atom, 8.25 g/cm³", "Neighbours: Eu has 8 Si at 3.14 Å and 8 Pd at 3.23 Å. Pd has 4 Si at 2.45 Å, 4 Pd at 2.92 Å and 4 Eu at 3.23 Å. Si has 1 Si at 2.33 Å, 4 Pd at 2.45 Å and 4 Eu at 3.14 Å.", "Formation energy: −0.886 eV per atom, from bcc Eu (space group Im-3m, antiferromagnetic in revPBE+D3), fcc Pd (space group Fm-3m) and Si (space group Fd-3m).", "Magnetism: antiferromagnetic, with no net moment. Spins are parallel out to 4.13 Å, and opposed in all of the Eu–Eu pairs at 5.76 Å and in none at 5.84 Å. The spins form alternating (001) layers, 5.0 Å apart. The moments within atomic spheres, whose radii are about 0.4 of each atom's shortest bond and so grow with it, are Eu ±6.59 μB.", "This is the lowest state found from four collinear starts. On the structure relaxed from parallel spins, rougher runs with fewer k-points give the states these energies in meV per Eu, by the share of Eu–Eu pairs that are opposed: this order (none at 4.14 Å and all at 5.76 Å), −17.0; half at 4.14 Å and half at 5.76 Å, −10.1; all at 4.14 Å and half at 5.76 Å, −4.8; parallel, 0. With each relaxed and with the full k-points, this state lies 12.1 meV per Eu below parallel spins.", "Band gap (revPBE+D3): none, so it is a metal. The density of states at the Fermi level, averaged over about 0.1 eV, is 0.92 per eV per atom."]}, "run_times": {"this_calculation": ["revPBE+D3 single point, 11 runs (spin-polarised): from 5 s (5 atoms, 392 k-points, light settings) to 23 s (10 atoms, 576 k-points) on 4 vCPUs (AMD EPYC), summing to 1.9 min.", "revPBE+D3 relaxation (5 atoms, 512 k-points, spin-polarised, 6 steps): 11 s on 4 vCPUs (AMD EPYC).", "revPBE+D3 relaxation (10 atoms, 576 k-points, spin-polarised, 5 steps): 18 s on 16 vCPUs (Intel Xeon).", "revPBE+D3 single point with band energies (10 atoms, 576 k-points, bands at 144 k-points, spin-polarised): 11 s on 16 vCPUs (AMD EPYC).", "s-dftd3, D3 dispersion energies at several volumes (5 atoms): 1 s on 4 vCPUs (AMD EPYC).", "Together these used 16 vCPU-minutes."]}}